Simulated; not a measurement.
{"formula": "C8H6ClNO3", "space_group": "P4_3", "property": "orbital make-up of the electronic states", "method": {"name": "r²SCAN+rVV10, with Löwdin's projections of the states", "program": "our DFT code", "known_error": "In our tests on 61 crystals, our DFT code and VASP agreed within 0.05 eV on a centre and 1 point on a share nine times in ten, but another choice of orbitals often changes a share by 10 to 60% of itself, and typically moves a centre by 0.1 eV, or by 0.3 for an early metal's d and 0.7 for a metal's p."}, "notes": ["Our DFT code projects the states on free atoms' orbitals, made orthogonal by Löwdin's method, and our own script averages over energy, so counts and shares are approximate.", "A shell's centre is the mean energy of the middle 80% of its filled states, over all its element's atoms, and its marks are the means around their 10% and 90% points. Its count includes its share of the bonds, so a formally empty shell has one too.", "What a shell has below the lowest energy that is counted, as in the 2s bands of N, O and F, is left out, so its count can be short.", "Energies are from the valence-band top, and states are counted down to −12 eV. A shell may have gaps between its marks, so its centre is a mean and needn't be a level. Weight in a distant band can pull a mark far out, and the centre too.", "The shares of the highest filled and the lowest empty state are means over any states that are degenerate with them. Those within 0.3 eV can differ, since a flatter band nearby can outweigh that state.", "The rest of the states lies in shells that aren't named, such as most elements' outer s, or in no orbital, as between the atoms.", "The remaining notes are on the crystal's structure and ground state.", "In a crystal of molecules, the gap in r²SCAN+rVV10 was typically 35 to 45% narrower than by G₀W₀ in our tests."], "values": {"filled_shells": {"C 2p": {"electrons_per_atom": 2.5, "centre_eV": -4.89, "lower_mark_eV": -9.5, "upper_mark_eV": -1.1}, "H 1s": {"electrons_per_atom": 0.6, "centre_eV": -5.46, "lower_mark_eV": -9.9, "upper_mark_eV": -2.3}, "O 2p": {"electrons_per_atom": 4.6, "centre_eV": -3.73, "lower_mark_eV": -8.5, "upper_mark_eV": -0.8}, "N 2p": {"electrons_per_atom": 3.5, "centre_eV": -2.8, "lower_mark_eV": -4.0, "upper_mark_eV": -1.9}, "Cl 3p": {"electrons_per_atom": 5.1, "centre_eV": -2.19, "lower_mark_eV": -5.7, "upper_mark_eV": -1.0}}, "shares_within_0.3_eV_of_the_valence_band_top_percent": {"C 2p": 55, "O 2p": 36, "Cl 3p": 3, "N 2p": 1, "H 1s": 1, "the rest": 4}, "shares_within_0.3_eV_of_the_conduction_band_bottom_percent": {"C 2p": 45, "Cl 3p": 16, "O 2p": 13, "N 2p": 9, "H 1s": 2, "the rest": 14}, "shares_of_the_highest_filled_state_percent": {"C 2p": 52, "O 2p": 40, "Cl 3p": 3, "N 2p": 1, "H 1s": 1, "the rest": 4}, "shares_of_the_lowest_empty_state_percent": {"C 2p": 44, "Cl 3p": 16, "O 2p": 14, "N 2p": 9, "H 1s": 2, "the rest": 14}}, "structure": {"cell": {"a": 8.005, "c": 12.674}, "sites": [["C", "4a", 0.0039, 0.2352, 0], ["C", "4a", 0.0301, 0.4134, 0.0146], ["C", "4a", 0.0444, 0.462, 0.1322], ["C", "4a", 0.0824, 0.2672, 0.5836], ["C", "4a", 0.0951, 0.4134, 0.6567], ["C", "4a", 0.0975, 0.3083, 0.4824], ["C", "4a", 0.124, 0.4927, 0.464], ["C", "4a", 0.2717, 0.5433, 0.5347], ["H", "4a", 0.0325, 0.352, 0.1825], ["H", "4a", 0.0562, 0.1432, 0.6128], ["H", "4a", 0.0992, 0.3825, 0.74], ["H", "4a", 0.0898, 0.2241, 0.4157], ["H", "4a", 0.166, 0.5176, 0.1473], ["H", "4a", 0.247, 0.5031, 0.3319], ["O", "4a", 0.1418, 0.5459, 0.3614], ["O", "4a", 0.2533, 0.5026, 0.6355], ["O", "4a", 0.3945, 0.6152, 0.5023], ["N", "4a", 0.0272, 0.9044, 0.4891], ["Cl", "4a", 0.2175, 0.4677, 0.9427]], "relaxed_in": "r²SCAN+rVV10", "starting_structure": "a measured one from the Crystallography Open Database"}, "ground_state": {"method": "r²SCAN+rVV10", "program": "our DFT code", "energy_above_hull_meV_per_atom": 373, "magnetic_order": "none"}, "notes_on_the_results": {"notes": ["The remaining notes are on the crystal's structure and ground state.", "Its volume ends 6% smaller than in the measured structure from which it began. The calculation leaves out thermal and zero-point expansion."]}, "run_times": {"this_property": ["Our DFT code, r²SCAN+rVV10 single point with density of states (76 atoms, 3×3×3 k-mesh, 245-point k-mesh for the density of states): 3.9 min on 16 vCPUs (Intel Xeon)."]}}